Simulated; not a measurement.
{"formula": "Ca3Mg2Ni2As4", "space_group": "P-3m1", "property": "orbital make-up of the electronic states", "method": {"name": "r²SCAN, with Löwdin's projections of the states", "program": "our DFT code", "known_error": "In our tests on 61 crystals, our DFT code and VASP agreed within 0.05 eV on a centre and 1 point on a share nine times in ten, but another choice of orbitals often changes a share by 10 to 60% of itself, and typically moves a centre by 0.1 eV, or by 0.3 for an early metal's d and 0.7 for a metal's p."}, "notes": ["Our DFT code projects the states on free atoms' orbitals, made orthogonal by Löwdin's method, and our own script averages over energy, so counts and shares are approximate.", "A shell's centre is the mean energy of the middle 80% of its filled states, over all its element's atoms, and its marks are the means around their 10% and 90% points. Its count includes its share of the bonds, so a formally empty shell has one too.", "Energies are from the Fermi level, and states are counted down to −12 eV, or −17 for As 4s and As 4p. A shell may have gaps between its marks, so its centre is a mean and needn't be a level. Weight in a distant band can pull a mark far out, and the centre too.", "Densities of states are of both spins, and are converged to about 5%, except beside narrow peaks and in dips. Those at the Fermi level are averaged over about 0.1 eV, so beside a steep edge they take in its tail.", "The rest of the states lies in shells that aren't named, such as most elements' outer s, or in no orbital, as between the atoms. Most metals' empty p shells aren't projected on, so their neighbours' counts and shares take in part of that weight.", "The empty d shell of Ca is projected on for the shares, and not for the counts.", "The d shell of Ca is wide enough to take in part of the neighbours' states, so its weight at the Fermi level can be too high."], "caution": "The crystal's structure or ground state is in some doubt; see the notes after the results.", "values": {"filled_shells": {"Ni 3d": {"electrons_per_atom": 9.0, "centre_eV": -1.34, "lower_mark_eV": -3.0, "upper_mark_eV": -0.5}, "As 4s": {"electrons_per_atom": 1.7, "centre_eV": -10.76, "lower_mark_eV": -11.3, "upper_mark_eV": -8.6}, "As 4p": {"electrons_per_atom": 4.7, "centre_eV": -2.65, "lower_mark_eV": -4.4, "upper_mark_eV": -0.8}}, "states_at_the_fermi_level_per_eV_per_atom": 0.37, "mean_states_per_eV_per_atom_in_ranges_from_the_fermi_level": {"−1.5 to 0 eV": 1.02, "−0.3 to 0 eV": 0.48, "0 to 0.3 eV": 0.33, "0 to 1.5 eV": 0.14}, "shares_at_the_fermi_level_percent": {"Ni 3d": 57, "As 4p": 26, "Ca 3d": 10, "As 4s": 1, "the rest": 6}, "states_at_the_fermi_level_per_eV_per_atom_of_its_element": {"Ca 3d": 0.13, "Ni 3d": 1.17, "As 4s": 0.008, "As 4p": 0.27}}, "structure": {"cell": {"a": 4.139, "c": 15.462}, "sites": [["Ca", "1a", 0, 0, 0], ["Ca", "2c", 0, 0, 0.2628], ["Mg", "2d", "1/3", "2/3", 0.4389], ["Ni", "2d", "1/3", "2/3", 0.8684], ["As", "2d", "1/3", "2/3", 0.1316], ["As", "2d", "1/3", "2/3", 0.6184]], "relaxed_in": "r²SCAN", "starting_structure": "a calculated one from the Alexandria database"}, "ground_state": {"method": "r²SCAN", "program": "our DFT code", "energy_above_hull_meV_per_atom": 45, "magnetic_order": "ferromagnetic", "kind_of_order_is_decided_in_this_method": false}, "notes_on_the_results": {"notes": ["Within 1.5 eV of the Fermi level the density of states, per eV and atom and averaged over about 0.1 eV, is highest (2.19) at −1.05 eV. It stays above half of that from −1.28 to −0.83 eV. Within 1.5 eV of the Fermi level it is lowest (0.040) at +1.15 eV.", "The remaining notes are on the crystal's structure and ground state.", "The magnetic order is undecided, since the lowest states are too close to rank with confidence. DFT often gives a metal weak moments that the real one lacks, so this one's may not be real."]}, "run_times": {"this_property": ["Our DFT code, r²SCAN single point with density of states, 4 runs (11 atoms, 1,620-point k-mesh for the density of states, spin-polarised): from 46 s (300 k-points) to 83 s (900 k-points) on 16 vCPUs (AMD EPYC), summing to 4.3 min.", "Of these, the runs added for the analysis of the shells (methods run: r²SCAN) used 35 vCPU-minutes.", "Of these, the runs added for the analysis of the Fermi level (methods run: r²SCAN) used 33 vCPU-minutes.", "A calculation may also rest on runs that weren't added for it."]}}